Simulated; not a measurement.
{"formula": "Pd2SbO6", "space_group": "P4_2/mnm", "property": "magnetic ground state among collinear orders", "method": {"name": "r²SCAN", "program": "dft", "known_error": "On oxides and halides that come out as metals without a U in our tests, it told rightly whether a magnet has a net moment or is an antiferromagnet in 25 of 44, and gave moments to 32 of 38 that have no magnetic order. Its competing phases and elements may have used any of our builds. Put on one zero, their energies agreed within 0.13 meV per atom in nine of ten, but about one magnetic run in fifty ended in another state."}, "notes": ["The values leave out spin–orbit coupling."], "structure": {"cell": {"a": 4.628, "c": 9.437}, "sites": [["Pd", "4e", 0, 0, 0.332], ["Sb", "2a", 0, 0, 0], ["O", "4f", 0.3072, 0.3072, 0], ["O", "8j", 0.3075, 0.3075, 0.335]], "relaxed_in": "r²SCAN", "starting_structure": "a calculated one from the Alexandria database"}, "values": {"magnetic_order": "none", "kind_of_order_is_decided_in_this_method": true, "net_moment_μB_per_formula_unit": 0.0}, "ground_state": {"method": "r²SCAN", "program": "dft", "energy_above_hull_meV_per_atom": 0}, "notes_on_the_results": {"notes": ["No lower state came from starting with parallel or opposed spins."]}}